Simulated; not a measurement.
{"formula": "Mn2AlO6", "space_group": "P-31m", "property": "magnetocrystalline anisotropy and orbital moments", "method": {"name": "r²SCAN with spin–orbit coupling, by second variation with a local stand-in for r²SCAN's exchange–correlation kernel in the spins' response", "program": "dft", "known_error": "On 20 ferromagnetic metals in our tests, given their measured structures and orders, it had the measured easy direction for 15 and the anisotropy constant within a factor of two for 10, but another order can reverse its sign."}, "notes": ["The finest k-mesh has 4,608 points, with 57 empty bands and a smearing of 0.1 eV.", "The remaining notes are on the crystal's structure and ground state.", "r²SCAN+U can choose the wrong magnetic order, or give one to a crystal that really has none."], "caution": "The crystal's structure or ground state is in some doubt; see the notes after the results.", "values": {"anisotropy_constant_MJ_per_m3": null}, "structure": {"cell": {"a": 4.767, "c": 4.139}, "sites": [["Mn", "2c", "1/3", "2/3", 0], ["Al", "1b", 0, 0, 0.5], ["O", "6k", 0.3383, 0, 0.2451]], "relaxed_in": "r²SCAN+U (U = 1.7 eV on Mn)", "starting_structure": "a calculated one from the Alexandria database"}, "ground_state": {"method": "r²SCAN+U", "program": "dft", "energy_above_hull_meV_per_atom": 111, "magnetic_order": "ferromagnetic"}, "notes_on_the_results": {"notes": ["None of the figures below is given as a value, since it is an oxide or a halide that comes out as a metal, which is often false and then spoils the anisotropy.", "Spin–orbit coupling is added to the collinear state by second variation. In r²SCAN the spin moments within atomic spheres are Mn 2.37, O −0.07 μB. This calculation leaves out the U, so its moments and gap differ from the ground state's. The net spin moment gives μ₀M = 0.72 T.", "The easy axis comes out as c. Spins at right angles to it, along [1 −1 0], cost 0.0242 meV per magnetic atom more, so K = 0.095 MJ/m³, to within about 0.020 from the k-points and their smearing.", "Orbital moments within atomic spheres, in second variation, with the spins along c and then along [1 −1 0], and positive where parallel to the atom's spin: Mn −0.017 and −0.017 μB.", "The remaining notes are on the crystal's structure and ground state.", "The Mn ions lie on a symmetry axis and, by a rough count from the net moment, may have their d level partly filled. Uniform strains that split it led to no clearly lower state, but no run started from a Jahn–Teller distortion that alternates from ion to ion. So r²SCAN+U could have missed a gap that needs such a distortion, or an order of the orbitals or charges.", "The crystal comes out as a metal with its U, which suits insulators: a U favours moments, and an order of charges or orbitals that would open a gap can be missed."]}, "run_times": {"this_property": ["r²SCAN single point with force-theorem magnetic anisotropy (9 atoms, 576 k-points, spin-polarised): 58 s on 4 vCPUs (AMD EPYC).", "r²SCAN single point with force-theorem magnetic anisotropy (9 atoms, 576 k-points, 4,608-point k-mesh for the non-self-consistent bands, spin-polarised): 45 s on 16 vCPUs (AMD EPYC).", "pymatgen, Ewald sums of magnetic dipoles: 1 s on 4 vCPUs (AMD EPYC).", "Together these used 16 vCPU-minutes."]}}